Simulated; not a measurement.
{"title": "Selective deposition: TaCl₅ [tantalum pentachloride] on a layer of the inhibitor SiMe₃(NMe₂) [(dimethylamino)trimethylsilane] on bare Mo(110)", "layer": {"each_molecule_binds_by": "SiMe₃(NMe₂) → SiC₅H₁₄N* + ½ H₂", "molecules_in_the_full_cell": 3, "molecules_per_nm2": 2.0, "note": "The layer is taken as given here, whether or not it would form and last at a process's temperature."}, "notation": "A star marks what is bound to the surface, and an inhibitor's group is written as its formula in square brackets.", "series": [{"series": "Selective deposition: TaCl₅ [tantalum pentachloride] on a layer of SiMe₃(NMe₂) [(dimethylamino)trimethylsilane] on each surface", "what_changes": "the surface"}, {"series": "Selective deposition: each precursor on a layer of SiMe₃(NMe₂) [(dimethylamino)trimethylsilane] on bare Mo(110)", "what_changes": "the precursor"}, {"series": "Selective deposition: TaCl₅ [tantalum pentachloride] on a layer of each inhibitor on bare Mo(110)", "what_changes": "the inhibitor"}], "method": {"slab": "The slab was cut from the bulk crystal, with 4 atomic layers. The lowest 2 are held at the bulk's places. Its pattern was then repeated in a wider cell. Learned potentials proposed the layer's packing. For this record DFT relaxed all but the 44 held atoms of the slab's 151 (Mo₈₈Si₃C₁₅H₄₂N₃), in a periodic cell of 12.96 by 13.34 Å at 117° (1.54 nm²) that is 27.5 Å high. Those atoms and that height are the full layer's.", "dft": "Plane-wave PAW DFT, with a cutoff of 510 eV (around which the plane waves fade out), a 2×2 mesh of k-points shifted from Γ by 0.5 and 0.5 of a step, Gaussian smearing of 0.2 eV and a dipole correction. Each gas is one molecule in a box, at the same cutoff. Structures were converged on r²SCAN+rVV10's own forces, to 0.05 eV/Å, or at worst 0.1, unless a doubt says otherwise, by our optimiser, in which a learned potential only chooses the next point. Each energy is then a single point with a search for lower electronic states, magnetic ones included. The values in optB88-vdW and rev-vdW-DF2 are such single points on r²SCAN+rVV10's structures, and not those methods' own minima or saddles.", "search": "The structures were proposed by the potential PET-MAD (PET-MAD-S 1.6, learned from r²SCAN without spin), with D3(BJ) added. For binding, the whole precursor was dropped on the layer from up to 32 starts, and the lowest were briefly annealed with the layer. A reaction's own start counts as bound too, unless the potential's way in to it has a hump that would hinder it. A lower start behind such a hump is noted, or listed as a reaction if it binds by over 1.8 eV. Each search's energies count from the lowest, in DFT, of a few forms of the layer alone, among them any lower one that it had itself made. These reactions were searched, unless a note says otherwise: the sort that is fastest on the clean face and up to two others, at the roomiest places that the layer leaves, and the likeliest of a few sorts of attack on the inhibitor. For each, the precursor was lowered into the layer from up to 32 starts, held with its bonds half made, and annealed. The lowest structures were climbed to saddles, or scanned along those bonds. Where the top was low, the precursor was also drawn back out by stages, to look for a higher point on its way in. DFT then converged the best path's top and its products, but didn't follow the path between them. A saddle has a negative curvature in DFT along the reacting bonds, and may have soft unstable motions besides. Where none was reached, the top is a structure that springs held, without the springs' energy, which can lie above or below the true saddle. Where the way in has a top too, the values are for the one whose free energy at 500 K is estimated to be higher, and each rate takes whichever is higher by its own method and temperature. A second learned potential also annealed some of the best structures, and its structure is used where DFT found that clearly lower. A lower pose or path, or another reaction altogether, may exist.", "states": "All of these are r²SCAN+rVV10's, unless a key names another method. An atom's number is its place in the cell, and a bonded neighbour is any atom within about 1.3 times the sum of the covalent radii, which at a saddle can be a mere contact. Energies count from the surface before the step, with any arriving gas far away. The dipole is the whole cell's, and is positive where its positive end is on top. The room above a site is the mean distance to the inhibitors' nearest heavy atom from points 1.5, 3 and 4.5 Å above it, each counted up to 6 Å. Positions are those of the precursor and the atoms that hold it, with the vacuum along +z.", "rates": "Rates are by transition-state theory, from each named method's energies on r²SCAN+rVV10's structures, with a value for each temperature. The spread is the range of the methods' logarithms. rev-vdW-DF2 and optB88-vdW are close kin, so their agreement shows little. Gases are ideal, with their translation, rigid rotation, symmetry number and spin. Vibrations from the clean face are r²SCAN+rVV10's harmonic ones for the same sort of state without the inhibitor, so they leave out any entropy that crowding takes. Estimated vibrations come from a rule of ours, which turns a gas's rigid motions into soft vibrations and is fitted to calculated ones, so their prefactors are only typical ones. On 919 calculated states, most of them outside that fit, it misses the free energy's thermal part by 12% on average (about 13-fold in a rate at 280 °C), and by far more with bulky ligands, so it's shifted to match a like calculated state where there is one. Every site is taken to cover 0.2 nm², to match the calculated one, to ignore its neighbours and to trap each molecule that strikes it while it's empty. Desorption follows from that by detailed balance. “At once” marks a constant over kT/h, about 10¹³ s⁻¹, where this theory fails and no spread is given. A reaction's rate is how fast an unreacted site is converted for good, if that were its only reaction. A product can fall back until its by-product leaves, or until a further step uses it up, which is assumed to take a second. Only the time that a site spends unreacted is counted, so a rate can exceed that step's. A reaction with no barrier, whose product lies below the bound molecule, is taken straight from the gas, with no wait as that molecule, so its rate is an upper limit. The rate includes the wait for a molecule, so it can't exceed the collisions, and methods that all reach that limit may still differ on the barrier. Tunnelling, other conformers and a weakly bound molecule's free gliding are left out, so the spread isn't the whole error. These are single steps on an ideal face, and not rates of growth."}, "known_errors": ["This method's transition states missed our check against measurements: r²SCAN+rVV10 put 18 of 19, mostly of small molecules on silicon and metals, lower against the gas than experiments do, and was off by 0.38 eV on average (76% of their mean size, or 3.7 decades in a rate at 250 °C), and rev-vdW-DF2 by 0.30 eV (59%). A second check judged r²SCAN+rVV10's mean errors by pass marks that we fixed beforehand. Its measurements are mostly of small molecules, and its desorptions mostly of weakly bound ones, near 200 K. The 55 free-energy barriers to desorption from metals were 22% off, mostly too high, which passes, but is no better than guessing one value for all (rev-vdW-DF2 was 30% off, mostly too low, and misses). Without Au and Ag r²SCAN+rVV10's error is 32%, which would miss. The 31 on bare oxides and graphite were 18% off, which passes (rev-vdW-DF2 was 29% off, and misses). The 20 prefactors of desorption were 1.5 decades off, mostly too high, which only just passes, but is no better than guessing one value for all. The 16 free-energy barriers to a first reaction on metals were 26% off, mostly too low, which misses (rev-vdW-DF2 was 26% off, mostly too low, and misses). The 14 free-energy barriers to a layer's decomposition on metals were 51% off, mostly too high, which misses, and is no better than guessing one value for all (rev-vdW-DF2 was 50% off, and misses). The worst was four times too high, in a perfect layer that left its fragments no free site, and 3 more layers gave no value. The 10 chances that a precursor reacts at a collision were 4.2 decades off, too high in 8, which misses, and is no better than guessing one value for all (rev-vdW-DF2 was 4.0 decades off, too high in 8, and misses). About half of those references are our estimates from the dose that saturates a face, whereas the calculation is for its best site. The 12 chances that H₂ or CH₄ reacts at a collision with a metal were 1.6 decades off, too high in 12, which passes (rev-vdW-DF2 was 1.0 decades off, too high in 10, and passes). The 43 full layers' densities were 27% off, which misses. On metals the outcome was right for 42 of 43 molecules that react on heating, and 18 of 27 that leave whole, which misses. Another 5 of its slowest cases hadn't ended. No rate was checked for a precursor of Mo, Ru or Hf, on a native oxide, or for any precursor on a layer.", "The layer is one packing in a small periodic cell, on an ideal slab, and a missing molecule repeats in every cell. A real layer has a range of gaps, and boundaries and dirt, and can spread aside to make room. A co-reactant can also change it, as by hydrolysing a silane's remaining ligands. So these numbers don't say whether a real film grows. No barrier in a layer has been checked against a measurement.", "Forty cases on layers were searched again, from another seed and with twice the effort. In r²SCAN+rVV10, 76 bound states moved by 0.06 eV on average (5% of the binding), and three were lower by 0.2 to 0.9 eV. 126 reactions' tops moved by 0.15 eV (13% of their mean distance from the gas's level): 12 were lower by 0.2 to 1.3 eV, and 14 higher by 0.2 to 1.0. So the fastest rate at 250 °C moved over a hundredfold on 17 of 75 faces. Both searches share their potentials and their rules for sites, and can miss the same path.", "Outside the rates, energies are electronic ones, extrapolated to no smearing, with no zero-point, thermal or entropy terms and no spin–orbit coupling. They hold for this slab and coverage, and the slab's size wasn't varied for this case.", "These are calculated steps on ideal slabs, and no forecast of whether or where a film grows, even where the methods agree. A rule that we built on such steps called 22 of 50 published cases of selective deposition rightly (44%), where always saying “no selectivity” gets 25."], "on_the_full_layer": {"the_layer_alone": {"room_above_the_roomiest_site_Å": 2.6, "work_function_eV": 2.84, "dipole_e_Å": 1.72}, "binding": {"value": {"quantity": "adsorption energy of the whole precursor, which is negative where it binds", "eV": {"r²SCAN+rVV10": -1.14, "optB88-vdW": -1.0, "rev-vdW-DF2": -0.8}, "agreement": "The slab's 3 methods with dispersion agree on the sign, and span 0.34 eV, or 30% of r²SCAN+rVV10's value."}, "held_by": "bonding of its Cl to the face's Mo", "shortest_distances_Å": {"its Cl to the face's Mo": 2.57}, "height_of_its_Ta_above_the_undisturbed_layer's_highest_heavy_atom_Å": 0.1, "bader_charge_of_the_bound_molecule_e": -0.86}, "reactions": [{"sort": "scission of its Ta–Cl bond", "equation": "TaCl₅ → TaCl₄* + Cl*"}, {"sort": "an attack at the N that anchors the inhibitor, with a ligand going to the face's Mo", "equation": "[C₅H₁₄NSi]* + TaCl₅ → Cl* + [C₅H₁₄NSi]TaCl₄*", "outcome": "No barrier to the change of bonds was calculated, since in the learned potential this path's top lay over 0.4 eV under the gas, and the precursor didn't stay whole at its start.", "values": [{"quantity": "reaction energy with all the products on the surface, from the layer and the gas apart", "eV": {"r²SCAN+rVV10": -3.07, "optB88-vdW": -2.61, "rev-vdW-DF2": -2.64}, "agreement": "The slab's 3 methods with dispersion agree on the sign, and span 0.46 eV, or 15% of r²SCAN+rVV10's value."}], "states": [{"state": "the products on the surface", "energy_eV": -3.07, "lengths_Å": {"Ta152–N144": 2.63, "Ta152–Cl153": 4.28, "Cl153–Mo67": 2.54}, "height_of_its_Ta_above_the_undisturbed_layer's_highest_heavy_atom_Å": -2.3, "bonded_neighbours_Å": {"Mo67": "Cl153 2.54, 10 Mo at 2.63 to 3.13", "N144": "C145 1.49, C143 1.49, Si131 1.83, Ta152 2.63", "Ta152": "Cl157 2.41, Cl154 2.42, Cl155 2.44, Cl156 2.74, Mo73 2.57, Mo74 3.17, Mo70 3.31, N144 2.63", "Cl153": "Mo87 2.41, Mo67 2.54, Mo69 2.67"}, "bader_charges_e": {"Mo67": 0.13, "N144": -1.45, "Ta152": 1.56, "Cl153": -0.68}, "work_function_eV": 2.98, "dipole_e_Å": 1.59}], "positions_Å": {"the products on the surface": "Mo67 6.07 6.44 12.58; Mo69 3.83 8.55 12.63; Mo70 3.37 5.88 12.75; Mo72 1.66 10.86 12.77; Mo73 1.13 8.08 12.70; Mo74 0.77 5.40 12.68; Mo77 -1.17 10.20 12.54; Mo87 6.57 9.22 12.57; Si131 2.62 10.72 16.45; C143 1.97 8.70 18.14; N144 2.65 8.93 16.83; C145 4.07 8.59 17.09; Ta152 1.52 7.29 15.11; Cl153 5.68 8.06 14.49; Cl154 0.47 5.11 15.13; Cl155 -0.40 7.64 16.59; Cl156 0.37 9.71 14.52; Cl157 3.48 5.91 15.32"}}], "rates": {"celsius": [250, 400, 550], "gas_pressure_Pa": 10, "log10_collisions_with_a_site_per_second": [4.1, 4.0, 4.0], "the_whole_molecule": {"vibrations": "estimated", "entropy_of_adsorption_J_per_mol_K_at_400_C_and_1_bar": -188, "desorption": {"log10_prefactor_per_second_at_400_C": 17.6, "arrhenius_activation_energy_eV_at_400_C": {"r²SCAN+rVV10": 1.0, "rev-vdW-DF2": 0.66, "optB88-vdW": 0.86}, "log10_rate_constant_per_second": {"r²SCAN+rVV10": [8.0, 10.1, 11.5], "rev-vdW-DF2": [11.2, 12.7, "at once"], "optB88-vdW": [9.3, 11.2, 12.4], "spread": [3.2, 2.6, null]}}, "log10_share_of_sites_taken_if_it_did_not_react": {"r²SCAN+rVV10": [-3.9, -6.1, -7.5], "rev-vdW-DF2": [-7.1, -8.7, -9.6], "optB88-vdW": [-5.2, -7.2, -8.4], "spread": [3.2, 2.6, 2.1]}}, "reactions": [{"equation": "TaCl₅ → TaCl₄* + Cl*"}, {"equation": "[C₅H₁₄NSi]* + TaCl₅ → Cl* + [C₅H₁₄NSi]TaCl₄*, where the inhibitor's group is in square brackets", "note": "No barrier was found on the path to its product, so its rate is an upper limit.", "vibrations": "estimated", "log10_chance_that_a_colliding_molecule_reacts_before_it_leaves": {"r²SCAN+rVV10": [0.0, 0.0, -0.2], "rev-vdW-DF2": [0.0, 0.0, -2.3], "optB88-vdW": [0.0, -0.1, -2.5], "spread": [0.0, 0.1, 2.3]}, "log10_rate_per_site_per_second_if_it_were_the_only_reaction": {"r²SCAN+rVV10": [4.1, 4.0, 3.8], "rev-vdW-DF2": [4.1, 4.0, 1.7], "optB88-vdW": [4.1, 4.0, 1.5], "spread": [0.0, 0.0, 2.3]}}]}}, "on_the_layer_with_one_molecule_missing": {"the_layer_alone": {"room_above_the_roomiest_site_Å": 4.4, "work_function_eV": 3.23, "dipole_e_Å": 1.4}, "binding": {"value": {"quantity": "adsorption energy of the whole precursor, which is negative where it binds", "eV": {"r²SCAN+rVV10": -4.93, "optB88-vdW": -4.46, "rev-vdW-DF2": -4.48}, "agreement": "The slab's 3 methods with dispersion agree on the sign, and span 0.47 eV, or 10% of r²SCAN+rVV10's value."}, "held_by": "bonding of its Ta to the face's Mo and bonding of its Cl to the face's Mo", "shortest_distances_Å": {"its Cl to the face's Mo": 2.48, "its Ta to the face's Mo": 2.72}, "height_of_its_Ta_above_the_undisturbed_layer's_highest_heavy_atom_Å": -2.5, "bader_charge_of_the_bound_molecule_e": -1.6}, "reactions": [{"sort": "scission of its Ta–Cl bond", "equation": "TaCl₅ → TaCl₄* + Cl*"}, {"sort": "the reaction of a pose as DFT relaxed it", "equation": "TaCl₅ → its products* (Ta–Cl parted)", "outcome": "A pose that the learned potential had reached from the gas, with springs keeping the precursor whole, reacted as DFT relaxed it. No barrier before that pose was searched for.", "values": [{"quantity": "reaction energy with all the products on the surface, from the layer and the gas apart", "eV": {"r²SCAN+rVV10": -5.1, "optB88-vdW": -4.61, "rev-vdW-DF2": -4.64}, "agreement": "The slab's 3 methods with dispersion agree on the sign, and span 0.49 eV, or 10% of r²SCAN+rVV10's value."}], "states": [{"state": "the products on the surface", "energy_eV": -5.1, "height_of_its_Ta_above_the_undisturbed_layer's_highest_heavy_atom_Å": -2.5, "bonded_neighbours_Å": {"Ta131": "Cl133 2.40, Cl135 2.41, Cl132 2.47, Cl134 2.48, Cl136 3.08, Mo73 2.64, Mo70 2.87, Mo74 3.07, Mo69 3.12"}, "bader_charges_e": {"Ta131": 1.62}, "work_function_eV": 3.65, "dipole_e_Å": 1.02}], "positions_Å": {"the products on the surface": "Mo69 3.80 8.59 12.71; Mo70 3.46 5.91 12.70; Mo72 1.58 10.87 12.59; Mo73 1.11 8.10 12.64; Mo74 0.81 5.45 12.72; Mo77 -1.17 10.20 12.54; Ta131 2.10 7.17 14.91; Cl132 3.84 8.90 15.20; Cl133 1.29 7.79 17.07; Cl134 0.56 5.25 15.22; Cl135 3.87 5.56 15.18; Cl136 0.50 9.77 14.52"}}], "not_searched": ["No further reaction was searched, since in the learned potential the precursor reacts freely with the face itself."], "note_on_the_rates": "The bound precursor hardly leaves at these temperatures, so its metal is taken up however slowly it then reacts.", "rates": {"celsius": [250, 400, 550], "gas_pressure_Pa": 10, "log10_collisions_with_a_site_per_second": [4.1, 4.0, 4.0], "the_whole_molecule": {"vibrations": "estimated", "entropy_of_adsorption_J_per_mol_K_at_400_C_and_1_bar": -188, "desorption": {"log10_prefactor_per_second_at_400_C": 17.6, "arrhenius_activation_energy_eV_at_400_C": {"r²SCAN+rVV10": 4.8, "rev-vdW-DF2": 4.34, "optB88-vdW": 4.32}, "log10_rate_constant_per_second": {"r²SCAN+rVV10": [-28.6, -18.3, -11.8], "rev-vdW-DF2": [-24.2, -14.9, -9.0], "optB88-vdW": [-24.0, -14.7, -8.9], "spread": [4.6, 3.6, 2.9]}}, "log10_share_of_sites_taken_if_it_did_not_react": {"r²SCAN+rVV10": [0.0, 0.0, 0.0], "rev-vdW-DF2": [0.0, 0.0, 0.0], "optB88-vdW": [0.0, 0.0, 0.0], "spread": [0.0, 0.0, 0.0]}}, "reactions": [{"equation": "TaCl₅ → TaCl₄* + Cl*"}, {"equation": "TaCl₅ → its products* (Ta–Cl parted)", "note": "No barrier was found on the path to its product, so its rate is an upper limit.", "vibrations": "estimated", "log10_chance_that_a_colliding_molecule_reacts_before_it_leaves": {"r²SCAN+rVV10": [0.0, 0.0, 0.0], "rev-vdW-DF2": [0.0, 0.0, 0.0], "optB88-vdW": [0.0, 0.0, 0.0], "spread": [0.0, 0.0, 0.0]}, "log10_rate_per_site_per_second_if_it_were_the_only_reaction": {"r²SCAN+rVV10": [4.1, 4.0, 4.0], "rev-vdW-DF2": [4.1, 4.0, 4.0], "optB88-vdW": [4.1, 4.0, 4.0], "spread": [0.0, 0.0, 0.0]}}]}}, "run_times": ["annealing of the layer with the learned potential PET-MAD and D3(BJ), 2 runs (130 to 151 atoms): 316 to 1,218 s each on 16 vCPUs (AMD EPYC, Intel Xeon).", "search for the precursor's poses on the layer with the learned potential PET-MAD and D3(BJ), 2 runs (136 to 157 atoms): 480 to 651 s each on 16 vCPUs (Intel Xeon).", "search for the precursor's reaction in the layer with the learned potential PET-MAD and D3(BJ), 3 runs (136 to 157 atoms): 1,271 to 5,331 s each on 16 vCPUs (AMD EPYC, Intel Xeon).", "r²SCAN+rVV10 relaxation of a molecule in the DFT code, with the learned potential PET-MAD choosing the steps (6 atoms): 21 s on 8 vCPUs (AMD EPYC).", "r²SCAN+rVV10 single point of a molecule in the DFT code, with a search for lower electronic states (6 atoms): 31 s on 8 vCPUs (AMD EPYC).", "r²SCAN+rVV10 relaxation, with the learned potential PET-MAD choosing the steps, 13 runs (130 to 157 atoms): 84 to 1,074 s each on 16 vCPUs (AMD EPYC, Intel Xeon).", "anneals by molecular dynamics, and relaxations with a learned potential, and not DFT, 3 runs (136 to 157 atoms): 125 to 172 s each on one shared H100.", "r²SCAN+rVV10 single point, with a search for lower electronic states, 10 runs (130 to 157 atoms): 863 to 3,720 s each on 16 vCPUs (AMD EPYC, Intel Xeon).", "r²SCAN+rVV10 relaxation, with the learned potential PET-MAD choosing the steps (157 atoms): 779 s on 32 vCPUs (Intel Xeon).", "r²SCAN+rVV10 single point, with a search for lower electronic states, 2 runs (157 atoms): 324 to 710 s each on 32 vCPUs (AMD EPYC, Intel Xeon).", "r²SCAN+rVV10 held relaxation, with the learned potential PET-MAD choosing the steps (157 atoms): 337 s on 16 vCPUs (AMD EPYC).", "r²SCAN+rVV10 held relaxation, with the learned potential PET-MAD choosing the steps (157 atoms): 636 s on 32 vCPUs (AMD EPYC).", "rev-vdW-DF2 single point, with a search for lower electronic states, 8 runs (130 to 157 atoms): 413 to 2,296 s each on 16 vCPUs (AMD EPYC, Intel Xeon).", "optB88-vdW single point, with a search for lower electronic states, 8 runs (130 to 157 atoms): 468 to 1,801 s each on 16 vCPUs (AMD EPYC, Intel Xeon).", "rev-vdW-DF2 single point of a molecule in the DFT code, with a search for lower electronic states (6 atoms): 30 s on 8 vCPUs (Intel Xeon).", "optB88-vdW single point of a molecule in the DFT code, with a search for lower electronic states (6 atoms): 28 s on 8 vCPUs (Intel Xeon).", "rev-vdW-DF2 single point, with a search for lower electronic states, 2 runs (157 atoms): 420 to 478 s each on 32 vCPUs (Intel Xeon).", "optB88-vdW single point, with a search for lower electronic states, 2 runs (157 atoms): 271 to 464 s each on 32 vCPUs (AMD EPYC, Intel Xeon).", "r²SCAN+rVV10 search for a saddle in the DFT code, with the learned potential PET-MAD choosing the steps, 2 runs (136 atoms): 240 to 471 s each on 16 vCPUs (AMD EPYC, Intel Xeon)."]}